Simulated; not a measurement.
{"series": "Ions by the loss of NMe2 from B(NMe2)X, in the gas", "what_changes": "the ligand X", "about": "These values are gathered from the members' own records, and the series may have further members that aren't given here. A pair of members is compared in the methods that have both. The methods disagree on it if two put it in opposite orders, each by more than any stated margin, and it's otherwise too close to tell if one is within that margin. Signs are counted likewise. A percentage is null where the mean size is within the margin. Agreement between methods doesn't show that they're right.", "quantities": [{"quantity": "the threshold at 0 K of dissociative attachment, with the electron on what is lost, in eV", "methods_and_checks": ["A threshold is the least energy that an electron has to bring for the parts at rest, with no barrier or resonance calculated, and a negative one means that the step gives out energy. Single points in PySCF, in a triple-zeta basis with diffuse functions (quadruple zeta for CCSD(T)), on ωB97X-D3(BJ) structures, with a shared spin–orbit shift and, unless the value is vertical, zero-point energy. A member may never have been made. Each ion has the lowest form that any start reached. Other isomers weren't searched for, and may lie lower. Thresholds of attachment aren't checked against measurements."], "members": [{"member": "e⁻ + BH(NMe2) → BH + NMe2⁻ (X = H)", "ωB97M-V": 4.11, "PBE0-D3(BJ)": 4.5, "r²SCAN-D4": 4.55, "B2GP-PLYP-D3(BJ)": 4.29, "CCSD(T)": 4.03}, {"member": "e⁻ + BMe(NMe2) → BMe + NMe2⁻ (X = Me)", "ωB97M-V": 3.55, "PBE0-D3(BJ)": 3.93, "r²SCAN-D4": 3.93, "B2GP-PLYP-D3(BJ)": 3.75, "CCSD(T)": 3.54}, {"member": "e⁻ + BCl(NMe2) → BCl + NMe2⁻ (X = Cl)", "ωB97M-V": 3.09, "PBE0-D3(BJ)": 3.49, "r²SCAN-D4": 3.46, "B2GP-PLYP-D3(BJ)": 3.33, "CCSD(T)": 3.06}, {"member": "e⁻ + B(NMe2)2 → B(NMe2) + NMe2⁻ (X = NMe2, dimethylamido)", "ωB97M-V": 2.69, "PBE0-D3(BJ)": 3.06, "r²SCAN-D4": 3.02, "B2GP-PLYP-D3(BJ)": 2.87, "CCSD(T)": 2.71}], "agreement": {"margin": 0.05, "all methods": {"on_each_member's_sign": {"agree": 4, "disagree": 0}, "on_each_pair's_order": {"agree": 6, "disagree": 0}}, "PBE0-D3(BJ) against ωB97M-V": {"on_each_member's_sign": {"agree": 4, "disagree": 0}, "on_each_pair's_order": {"agree": 6, "disagree": 0}, "mean_difference": 0.385, "mean_absolute_difference_as_percent_of_the_mean_size": 11.5, "mean_absolute_difference_in_changes_between_members_as_percent_of_their_mean_size": 2.1}, "r²SCAN-D4 against ωB97M-V": {"on_each_member's_sign": {"agree": 4, "disagree": 0}, "on_each_pair's_order": {"agree": 6, "disagree": 0}, "mean_difference": 0.38, "mean_absolute_difference_as_percent_of_the_mean_size": 11.3, "mean_absolute_difference_in_changes_between_members_as_percent_of_their_mean_size": 7.2}, "B2GP-PLYP-D3(BJ) against ωB97M-V": {"on_each_member's_sign": {"agree": 4, "disagree": 0}, "on_each_pair's_order": {"agree": 6, "disagree": 0}, "mean_difference": 0.2, "mean_absolute_difference_as_percent_of_the_mean_size": 6.0, "mean_absolute_difference_in_changes_between_members_as_percent_of_their_mean_size": 4.2}, "CCSD(T) against ωB97M-V": {"on_each_member's_sign": {"agree": 4, "disagree": 0}, "on_each_pair's_order": {"agree": 6, "disagree": 0}, "mean_difference": -0.025, "mean_absolute_difference_as_percent_of_the_mean_size": 1.0, "mean_absolute_difference_in_changes_between_members_as_percent_of_their_mean_size": 6.8}}}, {"quantity": "the threshold at 0 K of dissociative ionisation, in eV", "methods_and_checks": ["A threshold is the least energy that an electron has to bring for the parts at rest, with no barrier or resonance calculated, and a negative one means that the step gives out energy. Single points in PySCF, in a triple-zeta basis with diffuse functions (quadruple zeta for CCSD(T)), on ωB97X-D3(BJ) structures, with a shared spin–orbit shift and, unless the value is vertical, zero-point energy. A member may never have been made. Each ion has the lowest form that any start reached. Other isomers weren't searched for, and may lie lower. The check that follows covers only the members that are marked as within it. On 16 measured thresholds of dissociative ionisation (of halomethanes, three hydrides and three carbonyls), ωB97M-V is off by a mean of 0.25 eV (2.1%), which passes the limit of 3% that was set beforehand, as do its trends."], "members": [{"member": "e⁻ + BH(NMe2) → BH⁺ + NMe2 + 2 e⁻ (X = H)", "ωB97M-V": 14.31, "PBE0-D3(BJ)": 14.42, "r²SCAN-D4": 14.31, "B2GP-PLYP-D3(BJ)": 14.27, "CCSD(T)": 14.33}, {"member": "e⁻ + BMe(NMe2) → BMe⁺ + NMe2 + 2 e⁻ (X = Me)", "ωB97M-V": 12.81, "PBE0-D3(BJ)": 12.86, "r²SCAN-D4": 12.69, "B2GP-PLYP-D3(BJ)": 12.83, "CCSD(T)": 12.92}, {"member": "e⁻ + BCl(NMe2) → BCl⁺ + NMe2 + 2 e⁻ (X = Cl)", "ωB97M-V": 13.49, "PBE0-D3(BJ)": 13.59, "r²SCAN-D4": 13.41, "B2GP-PLYP-D3(BJ)": 13.53, "CCSD(T)": 13.56}, {"member": "e⁻ + B(NMe2)2 → B(NMe2)⁺ + NMe2 + 2 e⁻ (X = NMe2, dimethylamido)", "ωB97M-V": 11.58, "PBE0-D3(BJ)": 11.62, "r²SCAN-D4": 11.44, "B2GP-PLYP-D3(BJ)": 11.54, "CCSD(T)": 11.64}], "agreement": {"margin": 0.05, "all methods": {"on_each_member's_sign": {"agree": 4, "disagree": 0}, "on_each_pair's_order": {"agree": 6, "disagree": 0}}, "PBE0-D3(BJ) against ωB97M-V": {"on_each_member's_sign": {"agree": 4, "disagree": 0}, "on_each_pair's_order": {"agree": 6, "disagree": 0}, "mean_difference": 0.075, "mean_absolute_difference_as_percent_of_the_mean_size": 0.6, "mean_absolute_difference_in_changes_between_members_as_percent_of_their_mean_size": 2.9}, "r²SCAN-D4 against ωB97M-V": {"on_each_member's_sign": {"agree": 4, "disagree": 0}, "on_each_pair's_order": {"agree": 6, "disagree": 0}, "mean_difference": -0.085, "mean_absolute_difference_as_percent_of_the_mean_size": 0.7, "mean_absolute_difference_in_changes_between_members_as_percent_of_their_mean_size": 5.2}, "B2GP-PLYP-D3(BJ) against ωB97M-V": {"on_each_member's_sign": {"agree": 4, "disagree": 0}, "on_each_pair's_order": {"agree": 6, "disagree": 0}, "mean_difference": -0.005, "mean_absolute_difference_as_percent_of_the_mean_size": 0.3, "mean_absolute_difference_in_changes_between_members_as_percent_of_their_mean_size": 3.4}, "CCSD(T) against ωB97M-V": {"on_each_member's_sign": {"agree": 4, "disagree": 0}, "on_each_pair's_order": {"agree": 6, "disagree": 0}, "mean_difference": 0.065, "mean_absolute_difference_as_percent_of_the_mean_size": 0.5, "mean_absolute_difference_in_changes_between_members_as_percent_of_their_mean_size": 3.2}}}, {"quantity": "the threshold at 0 K of dissociative attachment, with the electron on what remains, in eV", "methods_and_checks": ["A threshold is the least energy that an electron has to bring for the parts at rest, with no barrier or resonance calculated, and a negative one means that the step gives out energy. Single points in PySCF, in a triple-zeta basis with diffuse functions (quadruple zeta for CCSD(T)), on ωB97X-D3(BJ) structures, with a shared spin–orbit shift and, unless the value is vertical, zero-point energy. A member may never have been made. Each ion has the lowest form that any start reached. Other isomers weren't searched for, and may lie lower. Thresholds of attachment aren't checked against measurements."], "members": [{"member": "e⁻ + BH(NMe2) → BH⁻ + NMe2 (X = H)", "ωB97M-V": 4.44, "PBE0-D3(BJ)": 4.51, "r²SCAN-D4": 4.42, "B2GP-PLYP-D3(BJ)": 4.61, "CCSD(T)": 4.44}, {"member": "e⁻ + BCl(NMe2) → BCl⁻ + NMe2 (X = Cl)", "ωB97M-V": 3.69, "PBE0-D3(BJ)": 3.77, "r²SCAN-D4": 3.66, "B2GP-PLYP-D3(BJ)": 3.85, "CCSD(T)": 3.7}], "agreement": {"margin": 0.05, "all methods": {"on_each_member's_sign": {"agree": 2, "disagree": 0}, "on_each_pair's_order": {"agree": 1, "disagree": 0}}, "PBE0-D3(BJ) against ωB97M-V": {"on_each_member's_sign": {"agree": 2, "disagree": 0}, "on_each_pair's_order": {"agree": 1, "disagree": 0}, "mean_difference": 0.075, "mean_absolute_difference_as_percent_of_the_mean_size": 1.8, "mean_absolute_difference_in_changes_between_members_as_percent_of_their_mean_size": 1.3}, "r²SCAN-D4 against ωB97M-V": {"on_each_member's_sign": {"agree": 2, "disagree": 0}, "on_each_pair's_order": {"agree": 1, "disagree": 0}, "mean_difference": -0.025, "mean_absolute_difference_as_percent_of_the_mean_size": 0.6, "mean_absolute_difference_in_changes_between_members_as_percent_of_their_mean_size": 1.3}, "B2GP-PLYP-D3(BJ) against ωB97M-V": {"on_each_member's_sign": {"agree": 2, "disagree": 0}, "on_each_pair's_order": {"agree": 1, "disagree": 0}, "mean_difference": 0.165, "mean_absolute_difference_as_percent_of_the_mean_size": 4.1, "mean_absolute_difference_in_changes_between_members_as_percent_of_their_mean_size": 1.3}, "CCSD(T) against ωB97M-V": {"on_each_member's_sign": {"agree": 2, "disagree": 0}, "on_each_pair's_order": {"agree": 1, "disagree": 0}, "mean_difference": 0.005, "mean_absolute_difference_as_percent_of_the_mean_size": 0.1, "mean_absolute_difference_in_changes_between_members_as_percent_of_their_mean_size": 1.3}}}]}